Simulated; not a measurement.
{"guest": "F", "face": "Ir(100)", "about": "F on the face and between the atoms under it. That bears on whether it gathers at the face of a growing film of Ir, or is buried in it. The real clean face rebuilds into a denser layer, for which this cell has no room.", "coverage": "1 F atom in the cell, or 1.7 on each nm²", "method": "Plane-wave PAW DFT in VASP 6.6.1, with its usual datasets at 450 eV. rev-vdW-DF2 made the structures, from the proposals of the learned potential PET-MAD. RPBE, BEEF-vdW and r²SCAN+rVV10 are single points on those, with all lengths scaled to each one's own lattice. The face is an ideal one, in a small cell with no other defect, and energies are electronic unless they say otherwise. The slab is Ir48, 9.6 Å thick with its lowest 16 atoms held, in a cell of 0.60 nm² by 23.2 Å. Its k-mesh is 3×3 for structures and 5×5 for energies, which are extrapolated from a Gaussian smearing of 0.2 eV, and have a dipole correction. The slab's runs have no spin, and each state was tested for a magnet from one start in rev-vdW-DF2. Against rev-vdW-DF2's, lengths are +0.7% in RPBE, +0.6% in BEEF-vdW, -0.4% in r²SCAN+rVV10. A depth is measured from the surface that a ball of radius 4 Å traces as it rolls over the film's nuclei. An atom is on the face where that is negative, shallow down to 2.15 Å, and deep from there to 4.3 Å.", "search": "PET-MAD relaxed 66 starts of the atom, on the face and under it, and found 4 minima that leave the other atoms on their sites. DFT relaxed the lowest few of each zone, and also started in up to three shallow holes where PET-MAD has no minimum. A zone's state is the lowest that ended there. Any structure in which whole planes of the film had slid was set aside, even if lower, since these values are for the unfaulted film. PET-MAD then tried 80 bands between near minima, and 48 pushes of the atom. A top is the highest saddle that DFT converged on the lowest route that was found between two states, and was followed down on both sides. A route may begin at any site on the face whose depth is less than −0.8 Å, since moves along the face are taken to be easier. A lower state or route may exist, and a hop this near the face needn't have the bulk's barrier.", "known_errors": ["Our check against measurements, mostly quoted ones, had only lone atoms in pure metals, with no halogen and only two on a lattice site. It added the interstitials' zero-point energies. For the deepest H's energy against the enthalpy of solution in the bulk, in 14 cases (H), rev-vdW-DF2 was off by a mean 0.11 eV (24% of their mean size), and by 21% in the changes between them, which met our mark. The first figure is 42% in RPBE, 52% in BEEF-vdW and 23% in r²SCAN+rVV10. For the face's state against the deepest, beside the enthalpy of segregation, in 15 cases (C, S, Si and H), rev-vdW-DF2 was off by a mean 0.29 eV (23% of their mean size), and by 56% in the changes between them, which missed our mark. The first figure is 25% in RPBE, 25% in BEEF-vdW and 30% in r²SCAN+rVV10. Those on a lattice site were off by 0.70 eV (50%) and 0.75 eV (79%), against measurements that we had marked beforehand as weak.", "For the barriers against measured ones, most of which are of diffusion in the bulk and were set beside the inner hop's, in 15 cases (C, H, N and O), rev-vdW-DF2 was off by a mean 0.24 eV (18% of their mean size), and by 34% in the changes between them, which missed our mark. The first figure is 17% in RPBE, 19% in BEEF-vdW and 19% in r²SCAN+rVV10.", "In random samples, the differences between a case's states and tops moved by a mean 0.01 eV (1% of their mean size) and at most 0.10 eV, in 174 cases, with two more k-points each way in rev-vdW-DF2. Lone atoms' formation energies then moved by a mean 0.01 eV (1% of their mean size) and at most 0.14 eV, in 171 cases. The Bader charges' grid wasn't tested.", "Our DFT code, a second code with its own datasets, differed on the energies between states and tops by a mean 0.02 eV (1% of their mean size) and at most 0.14 eV, in 122 cases, and in r²SCAN+rVV10 by a mean 0.02 eV (1% of their mean size) and at most 0.15 eV, in 122 cases. It didn't repeat the formation energies.", "On lattice sites, a larger slab moved those differences in rev-vdW-DF2 by a mean 0.11 eV (13% of their mean size) and at most 0.53 eV, in 18 cases, and the formation energies by a mean 0.09 eV (5% of their mean size) and at most 0.59 eV, in 20 cases.", "Between the atoms, a larger slab moved those differences in rev-vdW-DF2 by a mean 0.08 eV (4% of their mean size) and at most 0.37 eV, in 9 cases, and the formation energies by a mean 0.05 eV (4% of their mean size) and at most 0.20 eV, in 9 cases.", "With three times the starts, on the same potential, 1 of 119 states and 1 of 15 tops were new or over 0.05 eV lower."], "states": {"on the face": {"formation_energy_eV": {"from": "HF less ½ H2, in the gas", "rev-vdW-DF2": -0.05, "RPBE": 0.24, "BEEF-vdW": 0.02, "r²SCAN+rVV10": -0.19, "range": "0.43 eV, 344% of their mean size", "signs": "differ"}, "in_rev-vdW-DF2": {"depth_Å": -1.83, "height_over_the_clean_face's_outermost_atoms_Å": 1.63, "nearest_neighbours_Å": {"Ir": [2.14, 2.14]}, "bader_charge_e": -0.57, "largest_move_of_a_film_atom_Å": 0.1, "strain_energy_of_the_film_without_its_guests_on_the_structures_mesh_eV": 0.11, "wavenumbers_cm-1": "134 229 369", "it_and_its_neighbours_Å": "F 0.00 0.00 1.63; Ir -1.02 1.02 0.05; Ir 1.02 -1.02 0.05"}}, "shallow": "No minimum was found that leaves the other atoms on their sites. DFT's starts there ended 3 on the face and 1 with one of the film's atoms moved by over 1.5 Å. The lowest structure at that depth, with one of the film's atoms moved by over 1.5 Å, lies +5.18 eV from the state on the face, in rev-vdW-DF2 on the structures' mesh.", "deep": {"formation_energy_eV": {"from": "HF less ½ H2, in the gas", "rev-vdW-DF2": 6.57, "RPBE": 6.83, "BEEF-vdW": 6.49, "r²SCAN+rVV10": 6.45, "range": "0.38 eV, 6% of their mean size", "signs": "agree"}, "energy_over_that_on_the_face_eV": {"rev-vdW-DF2": 6.62, "RPBE": 6.59, "BEEF-vdW": 6.47, "r²SCAN+rVV10": 6.64, "range": "0.17 eV, 3% of their mean size", "signs": "agree"}, "in_rev-vdW-DF2": {"depth_Å": 2.46, "height_over_the_clean_face's_outermost_atoms_Å": -2.66, "nearest_neighbours_Å": {"Ir": [2.03, 2.03, 2.08, 2.08]}, "bader_charge_e": -0.62, "largest_move_of_a_film_atom_Å": 0.54, "strain_energy_of_the_film_without_its_guests_on_the_structures_mesh_eV": 3.72, "wavenumbers_cm-1": "398 445 447", "it_and_its_neighbours_Å": "F 0.00 0.00 -2.66; Ir 1.13 -1.13 -3.91; Ir -1.13 1.13 -3.91; Ir -1.14 -1.14 -1.35; Ir 1.14 1.15 -1.36"}}}, "run_times": ["rev-vdW-DF2 single points on a crystal at several volumes in VASP (1 atoms): 359 s on 16 vCPUs (AMD EPYC).", "RPBE single points on a crystal at several volumes in VASP (1 atoms): 35 s on 16 vCPUs (AMD EPYC).", "BEEF-vdW single points on a crystal at several volumes in VASP (1 atoms): 226 s on 16 vCPUs (Intel Xeon).", "r²SCAN+rVV10 single points on a crystal at several volumes in VASP (1 atoms): 80 s on 16 vCPUs (AMD EPYC).", "a search with the learned potential PET-MAD, 5 runs (48 to 49 atoms): 17 to 7,282 s each on 16 vCPUs (AMD EPYC, Intel Xeon).", "rev-vdW-DF2 relaxation of a slab in VASP, with the learned potential PET-MAD choosing the steps, 11 runs (48 to 49 atoms): 438 to 2,784 s each on 16 vCPUs (AMD EPYC, Intel Xeon).", "rev-vdW-DF2 single point on a slab in VASP, with Bader's charges by critic2, 4 runs (48 to 49 atoms): 376 to 589 s each on 16 vCPUs (AMD EPYC, Intel Xeon).", "RPBE, BEEF-vdW and r²SCAN+rVV10 single points on a slab in VASP, 4 runs (48 to 49 atoms): 2,249 to 4,005 s each on 16 vCPUs (AMD EPYC).", "rev-vdW-DF2 test for spin in VASP (48 atoms): 1,022 s on 16 vCPUs (AMD EPYC).", "rev-vdW-DF2 test for spin, force constants of a guest, and single point without it in VASP, 3 runs (49 atoms): 1,103 to 2,007 s each on 16 vCPUs (AMD EPYC, Intel Xeon).", "rev-vdW-DF2 search for a saddle in VASP, with the learned potential PET-MAD choosing the steps, 3 runs (49 atoms): 932 to 3,021 s each on 16 vCPUs (AMD EPYC, Intel Xeon).", "rev-vdW-DF2 band between two minima in VASP, with the learned potential PET-MAD choosing the steps, 2 runs (49 atoms): 3,611 to 5,425 s each on 32 vCPUs (AMD EPYC).", "rev-vdW-DF2 relaxations from a saddle's two sides in VASP, with the learned potential PET-MAD choosing the steps (49 atoms): 2,247 s on 16 vCPUs (Intel Xeon).", "rev-vdW-DF2 relaxation of a molecule, and its single points in four functionals, in VASP, 2 runs (2 atoms): 132 to 278 s each on 16 vCPUs (AMD EPYC, Intel Xeon)."]}